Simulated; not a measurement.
{"step": "CCC* → C2* + C*", "face": "D0₂₃-ZrAl₃(110)", "about": "Part of a network of reactions for the thermal atomic layer deposition of ZrAl3 on itself. The slab was cut from the crystal at rev-vdW-DF2's lattice (a = 4.007, c = 17.296 Å), and is 8.6 Å thick, with its lowest 57% of atoms held and Al outermost. In rev-vdW-DF2 it had the lowest surface energy of 26 endings of 5 low-index faces that aren't polar, each in its smallest cell, at chemical potentials midway between those of the film's equilibria with its two neighbouring solids. In rev-vdW-DF2's tests of this slab with Cl, CO and an adatom, a finer k-mesh than the energies' moved an energy of adsorption by up to 0.03 eV (1.9%), a wider cell (where the site was the same) by 0.01 eV (0.7%), and more held layers by 0.05 eV (3.6%), where the percentages are of those energies' mean size. The film is taken to be this form of the crystal, though it may grow in another, or be amorphous.", "method": "Plane-wave PAW DFT in our DFT code. rev-vdW-DF2 made the structures and vibrations, from starts that learned potentials proposed, and r²SCAN+rVV10, optB88-vdW and RPBE are single points on those structures. optB88-vdW is close kin to rev-vdW-DF2, so their agreement shows little, and RPBE has no dispersion, so it binds large fragments too weakly. A star marks what is adsorbed. Each fragment is alone in its cell on a clean face, where a film that grows is crowded and rough. Energies are electronic, with no zero-point energy unless they say so. The slab is Al66Zr18, with its lowest 48 atoms held, in a cell of 1.47 nm² by 22.5 Å, with a dipole correction. Its k-mesh is 2×2 shifted for structures and 3×3 shifted for energies, which are extrapolated from a Gaussian smearing of 0.2 eV. Each energy had a search for lower electronic states. rev-vdW-DF2's also tested for a magnet, and the other methods have spin only where it found one. Wavenumbers are with the slab held still, so by the reduced mass the stretch of a bond to one of its atoms is too low, by up to about half where that atom is much the lighter. Reactants and products are each at their lowest found, and apart, from runs that aren't among those timed here. Atoms count as bonded within 1.22 times the sum of their covalent radii plus 0.1 Å, and hollows of different stacking aren't told apart.", "search": "The learned potential PET-MAD began 18 scans and 40 guesses with the bonds half made, and refined the lowest, which it also tried at 24 other places. Another learned potential climbed from 32 copies of the lowest tops. DFT tried 1 of the lowest paths, and a lower one may exist. Moves between sites and conformers are taken to be faster than the step. One calculator jumped between all these structures, which is the likely cause of any warning on its trajectory's energy.", "known_errors": ["Against 15 barriers of small molecules on Ru, Rh, Ir and NiAl, derived from measurements (three are those of functionals that match molecular beams, one of them RPBE), the mean absolute error was 0.41 eV (46% of the mean size) in rev-vdW-DF2, 0.50 (55%) in r²SCAN+rVV10, 0.35 (39%) in optB88-vdW and 0.16 (18%) in RPBE. On average rev-vdW-DF2 put the 7 from the gas 0.56 eV (77%) too low, the 5 splittings on the surface 0.29 eV (31%) too low and the 3 recombinations 0.28 eV (22%) too high. In rev-vdW-DF2, 29 differences between them of over 0.2 eV (0.87 on average) were 58% off, and 86% had the right sign. So rev-vdW-DF2 missed our pass mark (0.2 eV and 25%, with differences under 50% off and 85% right in sign). RPBE met it. Trends between faces are barely tested. No measured case had a halogen, a precursor or a large ligand, or was on Mo or a silicide.", "No measured case had B, Si, P, a bare cluster or a C–C scission, and the error in an energy of formation grows with each atom.", "A random 162 steps were searched again on PET-MAD alone, about three times as hard and from another seed. In rev-vdW-DF2 its top was over 0.1 eV lower (about 14% of a typical barrier) in 24, and that much higher in 11. Only 10 of the lower ones were converged saddles that lead to the products, and those were at most 0.5 eV lower.", "As a test of the program alone, VASP made r²SCAN+rVV10 single points on the same structures for 1099 steps of smaller fragments without spin. Its barriers differed from our DFT code's by a mean 0.004 eV (0.6% of their mean size), and by at most 0.03."], "outcome": "The top is a saddle that was converged on DFT's forces, with a negative curvature along its mode. DFT relaxations from its two sides gave the structures before and after it. Those could stop at 0.05 eV/Å, so either may be a shelf and no true minimum.", "top_above_the_reactants_eV": {"rev-vdW-DF2": 2.18, "r²SCAN+rVV10": 2.41, "optB88-vdW": 2.13, "RPBE": 2.27, "range": "0.28 eV, 12% of their mean size (0.28 eV without RPBE)"}, "reaction_energy_eV": {"rev-vdW-DF2": 1.42, "r²SCAN+rVV10": 1.54, "optB88-vdW": 1.35, "RPBE": 1.5, "range": "0.19 eV, 13% of their mean size (0.19 eV without RPBE)", "signs": "agree"}, "rates": {"about": "By transition-state theory, at kT/h over the highest in free energy of the top and the two sides, with no tunnelling, diffusion or count of equivalent paths. Where two fragments meet, a constant is per site, and is to be multiplied by both coverages. The adsorbate's atoms vibrate harmonically on a rigid slab, with imaginary modes and those under 50 cm⁻¹ raised to that, which understates the entropy of what is loosely bound.", "°C": [200, 300, 400], "forward": {"rev-vdW-DF2_zero_point_change_to_the_top_eV": -0.09, "rev-vdW-DF2_prefactor_over_the_top_at_300_°C_per_s": "9.7e+12", "log10_rate_constant_per_s": {"rev-vdW-DF2": [-9.4, -5.4, -2.6], "r²SCAN+rVV10": [-11.9, -7.5, -4.4], "optB88-vdW": [-8.8, -5.0, -2.2], "RPBE": [-10.4, -6.2, -3.3], "range": [3.1, 2.5, 2.2], "range_without_RPBE": [3.1, 2.5, 2.2]}}, "backward": {"rev-vdW-DF2_zero_point_change_to_the_top_eV": -0.01, "rev-vdW-DF2_prefactor_over_the_top_at_300_°C_per_s": "3.9e+12", "log10_rate_constant_per_s": {"rev-vdW-DF2": [4.6, 6.0, 7.0], "r²SCAN+rVV10": [3.4, 5.0, 6.1], "optB88-vdW": [4.5, 5.9, 6.9], "RPBE": [4.5, 5.9, 6.9], "range": [1.2, 1.0, 0.9], "range_without_RPBE": [1.2, 1.0, 0.9]}}}, "in_rev-vdW-DF2": {"apart": {"CCC*": "C to 2 Al and 1 Zr (×2); C to 1 Zr", "C*": "C to 2 Al and 2 Zr", "C2*": "C to 1 Al and 1 Zr; C to 2 Al and 1 Zr"}, "along_the_path": {"before": {"eV_against_the_top_on_the_structures_mesh": -2.2, "parting_C1–C2_Å": 1.31, "bonded": "C to 2 Al and 1 Zr (×2); C to 1 Zr"}, "top": {"eV_against_the_top_on_the_structures_mesh": 0.0, "parting_C1–C2_Å": 2.01, "bonded": "C to 2 Al and 2 Zr; C to 1 Al and 1 Zr; C to 2 Al and 1 Zr"}, "after": {"eV_against_the_top_on_the_structures_mesh": -0.78, "parting_C1–C2_Å": 3.03, "bonded": "C to 2 Al and 2 Zr; C to 2 Al and 1 Zr (×2)"}}, "at_the_top": {"bonds_to_the_slab_Å": {"C1–Al(s)": [1.88, 1.96], "C1–Zr(s)": [2.28, 2.47], "C2–Al(s)": [1.96], "C2–Zr(s)": [2.38], "C3–Al(s)": [2.01, 2.04], "C3–Zr(s)": [2.45]}, "own_bonds_Å": {"C2–C3": 1.35}, "bader_charge_e": -4.2, "bader_charges_e": {"C1": -2.0, "C2": -0.8, "C3": -1.4}, "work_function_eV": {"clean": 4.21, "with_it": 4.35}, "d_band_centre_of_the_bonded_atoms_when_clean_eV": 1.24, "largest_move_of_a_slab_atom_Å": 0.8, "wavenumbers_cm-1": "388i 289 309 349 440 461 537 795 1332", "structure_Å": "C1 0.00 0.00 0.27; C2 1.80 -0.71 0.81; C3 2.25 -1.98 0.66; Zr(s) 1.31 -1.19 -1.47; Zr(s) -1.21 1.36 -1.11; Al(s) 1.52 1.21 0.55; Al(s) -1.33 -1.32 0.24; Al(s) 4.10 -1.77 -0.17; Al(s) 1.87 -3.80 -0.11"}}, "notes_on_the_results": {"doubts": ["The top moves an atom of the slab by 0.8 Å, so it doesn't simply lie on the face as that was cut."]}, "run_times": ["a search for a fragment's poses with the learned potential PET-MAD (87 atoms): 367 s on 16 vCPUs (AMD EPYC).", "a search for a step's saddles with the learned potential PET-MAD (87 atoms): 426 s on 16 vCPUs (Intel Xeon).", "rev-vdW-DF2 search for a saddle and its ends in our DFT code, with the learned potential PET-MAD choosing the steps (87 atoms): 450 s on 16 vCPUs (Intel Xeon).", "rev-vdW-DF2 relaxation of a slab in our DFT code (84 atoms): 34 s on 16 vCPUs (Intel Xeon).", "rev-vdW-DF2 single point on a slab in our DFT code, with a search for lower electronic states, 3 runs (84 to 87 atoms): 20 to 526 s each on 16 vCPUs (AMD EPYC, Intel Xeon).", "r²SCAN+rVV10 single point on a slab in our DFT code, with a search for lower electronic states, 2 runs (84 to 87 atoms): 74 to 498 s each on 16 vCPUs (AMD EPYC, Intel Xeon).", "optB88-vdW single point on a slab in our DFT code, with a search for lower electronic states, 2 runs (84 to 87 atoms): 50 to 95 s each on 16 vCPUs (Intel Xeon).", "RPBE single point on a slab in our DFT code, with a search for lower electronic states, 2 runs (84 to 87 atoms): 25 to 54 s each on 16 vCPUs (AMD EPYC, Intel Xeon).", "searches for saddles and their ends with a learned potential, and not DFT (87 atoms): 12 s on one shared H100.", "rev-vdW-DF2 force constants of an adsorbate by finite differences in our DFT code (87 atoms): 210 s on 16 vCPUs (AMD EPYC)."]}